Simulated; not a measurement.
{"property": "core-level binding energies and their shifts (XPS)", "surface": "bare Rh(111)", "species": "thiophene (thiophene), adsorbed whole. Its S is bonded to 1 Rh of the surface; 4 of its C are each bonded to 1 Rh of the surface.", "structure_from": "r²SCAN+rVV10 in our DFT code relaxed it, after a search with a learned potential. It's the lowest structure found in which the adsorbate stays whole, but the search also met a lower product of a reaction. In that functional it lies at -2.99 eV from the clean slab and the free adsorbate.", "series": ["Core levels after adsorption of aromatic rings on bare Rh(111), changing the ring", "Core levels after adsorption of thiophene on the close-packed faces of bare metals, changing the metal"], "slab": "The slab was cut from the bulk crystal, with 4 atomic layers. The lowest 2 are held at the bulk's places. Here its cell has 64 Rh, 4 C, S and 4 H in all, on 0.99 nm², which makes 1.01 of the added species per nm².", "definition": "A binding energy is the energy that takes one electron out of that atom's core shell, with the other electrons relaxed and the nuclei held, as in the main line of an X-ray photoelectron spectrum (XPS). It counts from the Fermi level. For a shift from a gas, the clean face's work function is added. A shift is this line less the other, so that a positive one is a higher binding energy. Its initial-state part is the change in the depth of the shell's Kohn–Sham level without a hole, and its final-state part is the rest, which is negative where the hole is better screened. Satellites, multiplets and vibrations are left out.", "method": "Plane-wave PAW DFT in VASP 6.6.1, in r²SCAN, RPBE and PBEsol, all on that one structure, with a cutoff of 450 eV, real-space projectors, Gaussian smearing of 0.15 eV, a Γ-centred 3×3 mesh, and the Coulomb kernel cut off across the vacuum. The PAW files are Rh, C, S_GW and H. Each energy is the difference of two self-consistent total energies, with and without the hole (ΔSCF). The hole is spherical and has no spin, and the rest of the core is frozen. The runs have no spin. The electron goes to the Fermi level. Our own classical correction, for a charge and its mirror image with the calculated dipole, takes out the repulsion of the hole's periodic images. Charges are Bader's, from critic2, and count the hole's own. They're only a rough guide to a shift, since a hole makes its atom's basin swell, and the border between two atoms of one element moves easily. So a species' gain of Bader electrons overstates what the hole draws from the slab, most of all where its atom is bonded to the surface. A bond here is a distance within about 0.4 Å of the sum of two covalent radii.", "scale": "The calculation gives only differences, so each functional is made to match one measured line of each element, which no shift depends on: S 2p3/2 at 170.2 eV in H2S gas (as given by Jolly, 1980); C 1s at 290.84 eV in CH4 gas (as given by Wang and Chong, 2025); Rh 3d5/2 at 307.2 eV from the Fermi level in rhodium (as given by the X-Ray Data Booklet).", "known_errors": "Our lab check was on faces of metals, clean and with atoms or small molecules. r²SCAN missed 19 measured shifts of the substrate's own top atoms by 0.07 eV on average, or 20% of their mean size (RPBE by 0.06 eV and PBEsol by 0.06 eV), and by 0.1 at most, and had the right sign in 15 of the 15 of 0.2 eV or more. It missed 34 binding energies by 0.20 eV on average, or 0.05% (RPBE by 0.26 eV and PBEsol by 0.27 eV), and by 0.7 at most. In a change of those from one species or surface to another it missed by 0.29 eV, or 23% of the changes' mean size. That met our own marks. It had no case like this one, with such a species on this sort of substrate, so these values' errors may be larger. On the molecules by which we chose the PAW files, r²SCAN's shifts differed on average from those of all-electron PySCF, whose whole core relaxes, by 0.29 eV for S (6%; 6 molecules; 0.05 eV in the final-state part alone) and 0.05 eV for C (1%; 10 molecules; 0.03 eV in the final-state part alone). No all-electron calculation has tested the frozen core of Rh. In tests on Al, Cu or Ru, a line moved by 0.02 eV on average and 0.07 at most with the holes twice as far apart, at the same coverage (6 holes, in PBEsol); by 0.01 eV on average and 0.02 at most with a finer k-mesh (6 holes, in PBEsol); by 0.04 eV on average and 0.14 at most with a cutoff of 600 eV and exact projectors (6 holes, in r²SCAN). At the top of a tall species the holes' distance moved one by 0.11 eV. No thicker slab of a metal was tested. No shift of a surface species from a free molecule was checked against measurements, and such a one also has the error of the face's vacuum level. The lines are for this coverage, and include the field of the species in the other cells. In three PBEsol tests outside metals, a quarter of the coverage moved a line by 0.14 to 0.37 eV, or 14 to 27% of the species' change to the vacuum level. A line also depends on its structure: bonds 0.02 Å shorter moved one molecule's Hf 4f by 0.22 eV.", "substrate": {"about": "Its own lines are of a hole in a supercell of 64 atoms of the bulk crystal, at the slab's calculated lattice. The scales' crystals have lattices of their own, so even a pure metal's line can differ a little from the one that sets its scale.", "binding_energy_eV": {"Rh 3d5/2": {"r²SCAN": 307.22, "RPBE": 307.22, "PBEsol": 307.22}}, "clean_face's_work_function_eV": {"r²SCAN": 5.14, "RPBE": 4.97, "PBEsol": 5.29}, "work_function_with_the_species_in_r²SCAN_eV": 4.15}, "lines": [{"line": "S 2p3/2", "atom": "S1", "which_is": "S in thiophene, bonded to 2 C, and to Rh of the surface", "atoms_like_it_with_itself": 1, "bond_lengths_ang": {"C": [1.8, 1.8], "surface Rh": [2.26]}, "height_over_the_clean_face's_outermost_heavy_atom_ang": 2.3, "binding_energy_eV": {"r²SCAN": 163.58, "RPBE": 163.59, "PBEsol": 163.59}, "shifts": [{"from": "free thiophene's S bonded to 2 C", "eV": {"r²SCAN": -1.12, "RPBE": -1.22, "PBEsol": -1.01}, "initial-state_part_in_r²SCAN_eV": 1.93, "final-state_part_in_r²SCAN_eV": -3.05}], "in_r²SCAN": {"bader_charge_without_and_with_the_hole_e": [0.18, -0.04], "species'_gain_of_bader_electrons_with_the_hole": 0.86, "correction_for_the_hole's_images_already_included_eV": -0.01}}, {"line": "C 1s", "atom": "C2", "which_is": "C in thiophene, bonded to H and 2 C, and to Rh of the surface", "atoms_like_it_with_itself": 2, "bond_lengths_ang": {"H": [1.08], "C": [1.43, 1.46], "surface Rh": [2.19]}, "height_over_the_clean_face's_outermost_heavy_atom_ang": 2.2, "binding_energy_eV": {"r²SCAN": 284.51, "RPBE": 284.51, "PBEsol": 284.59}, "shifts": [{"from": "free thiophene's C bonded to H and 2 C", "eV": {"r²SCAN": -0.8, "RPBE": -0.87, "PBEsol": -0.64}, "initial-state_part_in_r²SCAN_eV": 2.2, "final-state_part_in_r²SCAN_eV": -3.0}], "in_r²SCAN": {"bader_charge_without_and_with_the_hole_e": [-0.07, -1.17], "species'_gain_of_bader_electrons_with_the_hole": 0.85, "correction_for_the_hole's_images_already_included_eV": -0.01}}, {"line": "C 1s", "atom": "C3", "which_is": "C in thiophene, bonded to H, C and S, and to Rh of the surface", "atoms_like_it_with_itself": 2, "bond_lengths_ang": {"H": [1.08], "C": [1.43], "S": [1.8], "surface Rh": [2.08]}, "height_over_the_clean_face's_outermost_heavy_atom_ang": 2.2, "binding_energy_eV": {"r²SCAN": 284.62, "RPBE": 284.63, "PBEsol": 284.71}, "shifts": [{"from": "free thiophene's C bonded to H, C and S", "eV": {"r²SCAN": -0.96, "RPBE": -1.04, "PBEsol": -0.82}, "initial-state_part_in_r²SCAN_eV": 1.92, "final-state_part_in_r²SCAN_eV": -2.88}], "in_r²SCAN": {"bader_charge_without_and_with_the_hole_e": [-0.21, -1.14], "species'_gain_of_bader_electrons_with_the_hole": 0.88, "correction_for_the_hole's_images_already_included_eV": -0.01}}, {"line": "Rh 3d5/2", "atom": "Rh4", "which_is": "surface Rh bonded to 9 Rh, and to 2 C of the species", "atoms_like_it_with_itself": 2, "bond_lengths_ang": {"Rh": "2.67 to 2.83", "species C": [2.09, 2.19]}, "height_over_the_clean_face's_outermost_heavy_atom_ang": 0.2, "binding_energy_eV": {"r²SCAN": 307.28, "RPBE": 307.25, "PBEsol": 307.22}, "shifts": [{"from": "the substrate's own line", "eV": {"r²SCAN": 0.06, "RPBE": 0.03, "PBEsol": 0.01}, "initial-state_part_in_r²SCAN_eV": -0.22, "final-state_part_in_r²SCAN_eV": 0.28}], "in_r²SCAN": {"bader_charge_without_and_with_the_hole_e": [0.07, -0.05], "correction_for_the_hole's_images_already_included_eV": 0.0}}, {"line": "Rh 3d5/2", "atom": "Rh5", "which_is": "surface Rh bonded to 9 Rh, and to S of the species", "atoms_like_it_with_itself": 1, "bond_lengths_ang": {"Rh": "2.67 to 2.74", "species S": [2.26]}, "height_over_the_clean_face's_outermost_heavy_atom_ang": 0.1, "binding_energy_eV": {"r²SCAN": 307.13, "RPBE": 307.11, "PBEsol": 307.1}, "shifts": [{"from": "the substrate's own line", "eV": {"r²SCAN": -0.09, "RPBE": -0.11, "PBEsol": -0.12}, "initial-state_part_in_r²SCAN_eV": -0.34, "final-state_part_in_r²SCAN_eV": 0.25}], "in_r²SCAN": {"bader_charge_without_and_with_the_hole_e": [0.01, -0.1], "correction_for_the_hole's_images_already_included_eV": 0.0}}], "agreement_of_the_functionals": {"shifts_whose_sign_they_agree_on": 3, "shifts_whose_sign_they_disagree_on": 0, "other_shifts_within_0.1_eV_of_zero_in_one_or_more": 2, "their_mean_span": "0.15 eV, or 24% of the shifts' mean size"}, "clean_face's_top_atoms'_binding_energies_in_r²SCAN_eV": ["Rh bonded to 9 Rh, 0.0 Å deep: 306.79", "Rh bonded to 12 Rh, 2.2 Å deep: 307.41"], "structure": {"about": "In Å, with z along the outward normal. The atoms with lines are numbered, and the rest of the species and the slab's nearest atoms follow.", "cell_ang": [[10.714, 0.0, 0.0], [-5.357, 9.279, 0.0], [0.0, 0.0, 20.0]], "atoms": ["S1 0.00 0.00 0.00", "C2 -0.72 -2.56 -0.11", "C3 -1.29 -1.25 -0.09", "Rh4 1.40 -1.86 -2.08", "Rh5 0.01 0.50 -2.20", "C 0.74 -2.56 -0.11", "C 1.30 -1.24 -0.09", "H 1.29 -3.42 0.25", "H -1.27 -3.43 0.25", "H -2.23 -0.99 0.38", "H 2.24 -0.97 0.38", "Rh -1.37 -1.86 -2.08", "Rh -1.34 2.80 -2.29", "Rh 1.36 2.80 -2.29", "Rh 4.05 -1.86 -2.29", "Rh 2.72 -4.19 -2.30", "Rh -1.32 1.22 -4.44", "Rh 1.35 1.22 -4.43", "Rh 2.72 0.48 -2.30", "Rh -2.70 0.49 -2.30", "Rh 0.01 -1.09 -4.42", "Rh 0.01 -4.21 -2.30", "Rh 2.67 -1.09 -4.42", "Rh 1.35 -3.39 -4.43", "Rh 2.67 5.09 -2.30", "Rh 6.68 -1.86 -2.29"]}, "run_times": ["the ground state of a slab in VASP, in PBEsol and then RPBE and then r²SCAN (73 atoms): 1,527 s on 16 vCPUs (AMD EPYC).", "a core hole of a slab in VASP, in PBEsol and then RPBE and then r²SCAN, 5 runs (73 atoms): 1,275 to 2,704 s each on 16 vCPUs (AMD EPYC)."]}